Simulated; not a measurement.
{"formula": "Pr4Bi3", "space_group": "I-43d", "property": "surface energy and work function", "of": {"face": "(1 1 0)", "terminations": ["half a plane of Bi, with Pr at 0.75 Å beneath it as cut", "half a plane of Bi, with Pr at 0.74 Å beneath it as cut"]}, "method": {"name": "r²SCAN+rVV10 on a slab", "program": "our DFT code", "known_error": "In our r²SCAN tests on four faces of Fe and Ni, work functions were 0.25 to 1.0 eV too low, and Fe's mean surface energy matched measurement; other magnets' are untested."}, "notes": ["The slab was started in the crystal's magnetic order, and no other was tried at the face.", "The surface stress is rough: in our test on one face of a metal, it went from 0.8 to 1.9 N/m with the mesh and the thickness.", "The cut leaves half of one plane on each side, and a face that ends in a whole plane can have very different values.", "The cut breaks 18.0 Pr–Bi (3.24 to 3.50 Å) and 6.0 Pr–Pr (3.75 Å) bonds per nm², for the two new faces together.", "The slab's two sides differ, so its energy and stress are their means, and any pair of numbers is in the order of the terminations.", "The slab is bare and stoichiometric. A learned potential (PET-OMat) chose its cut and starting positions, from which r²SCAN+rVV10 relaxed it, with its middle held. A reconstruction may have been missed, and no other thickness was tried.", "The values leave out spin–orbit coupling.", "The remaining notes are on the crystal's structure and ground state.", "Pr is calculated as trivalent, with its 4f electrons held in the core, so their moment and levels are left out. Its PAW file is pslibrary's, regenerated with an added f projector that was set by agreement with VASP.", "The ground state's values with spin–orbit coupling are our DFT code's without it, plus the changes that VASP finds in r²SCAN, since our DFT code can't add it with our PAW files that hold 4f electrons in the core."], "caution": "The crystal's structure or ground state is in some doubt; see the notes after the results.", "values": {"mean_surface_energy_J_per_m2": 1.0, "work_function_eV": [3.45, 3.44], "mean_tensile_surface_stress_averaged_over_directions_N_per_m": 0.4, "outer_atoms_move_out_from_slab_middle_A": [{"Bi": -0.13}, {"Bi": -0.14}]}, "structure": {"cell": {"a": 9.72}, "sites": [["Pr", "16c", 0.0708, 0.0708, 0.0708], ["Bi", "12a", 0.375, 0, 0.25]], "relaxed_in": "r²SCAN+rVV10", "starting_structure": "a calculated one from the Materials Project", "slab": {"atoms": 56, "thickness_A": 13.7, "surface_cell": {"a": 8.42, "b": 16.12, "gamma": 100.0}}}, "ground_state": {"method": "r²SCAN+rVV10", "program": "our DFT code", "energy_above_hull_meV_per_atom": 23, "magnetic_order_without_4f_moments": "ferromagnetic"}, "notes_on_the_results": {"notes": ["Another cut of this face gives 1.0 J/m², as the mean of its two sides.", "Another cut of this face gives 1.07 J/m².", "The remaining notes are on the crystal's structure and ground state.", "DFT often gives a metal weak moments, outside its 4f shells, that the real one lacks, so this one's may not be real. In the real crystal, ordered 4f spins can induce such weak moments, and set their order."]}, "run_times": {"this_property": ["The learned potential PET-OMat, first guess at the structure, which DFT may not use (14 atoms): 11 s on 4 vCPUs (Intel Xeon).", "The learned potential PET-OMat, screening and relaxations of candidate slabs, 3 runs (at most 96 atoms): from 50 s (1 face) to 1.9 min (8 faces) on 16 vCPUs (AMD EPYC), summing to 3.9 min.", "Our DFT code, r²SCAN+rVV10 relaxation in a fixed cell, 5 runs (spin-polarised, cell with vacuum): from 3.3 min (28 atoms, 25 k-points, 6 steps) to 19 min (42 atoms, 16 k-points, 5 steps) on 16 vCPUs, summing to 41 min.", "Our DFT code, r²SCAN+rVV10 relaxation in a fixed cell, 3 runs (spin-polarised, cell with vacuum): from 7.1 min (84 atoms, 8 k-points, 6 steps) to 22 min (84 atoms, 9 k-points, 6 steps) on 32 vCPUs, summing to 38 min.", "Our DFT code, r²SCAN+rVV10 single point, 13 runs (spin-polarised): from 2.7 min (14 atoms, 504 k-points) to 17 min (42 atoms, 36 k-points, cell with vacuum) on 16 vCPUs, summing to 1.8 h.", "Our DFT code, r²SCAN+rVV10 single point, 3 runs (84 atoms, spin-polarised, cell with vacuum): from 6.3 min (18 k-points) to 11 min (16 k-points) on 32 vCPUs, summing to 23 min.", "Together these used 74 vCPU-hours.", "These runs were for 8 cuts of its faces together."]}}